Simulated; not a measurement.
{"formula": "La5RuIn", "space_group": "P4/mmm", "property": "Bader charges", "method": {"name": "r²SCAN, with Bader's analysis of the density", "program": "our DFT code", "known_error": "In our tests on over 100 crystals, our DFT code's and VASP's mean charges of an element differed by 0.01 e in the median, and by about 0.3 e at most, in perchlorates, where our DFT code's match a calculation with all the electrons."}, "notes": ["Sites are numbered by element in the order of the structure's list, and are given only where an element's atoms differ by 0.05 e or more.", "A Bader charge is not an oxidation state: in a salt it's usually smaller, and in an alloy it also counts how the atoms share the space.", "Our own script averages the atoms' charges, and gives any maximum of the density on a bond between two like atoms of a non-metal or metalloid to those atoms.", "Electrons between the atoms, as in an electride, count as an atom's unless the density has a maximum there."], "values": {"mean_charges_e": {"La": 0.8, "Ru": -2.11, "In": -1.88}, "charges_of_unlike_sites_e": {"La1": 0.73, "La2": 0.81}, "mean_basin_volumes_Å3": {"La": 28.2, "Ru": 32.3, "In": 42.3}}, "structure": {"cell": {"a": 5.077, "c": 8.353}, "sites": [["La", "1a", 0, 0, 0], ["La", "4i", 0, 0.5, 0.3031], ["Ru", "1b", 0, 0, 0.5], ["In", "1c", 0.5, 0.5, 0]], "relaxed_in": "r²SCAN", "starting_structure": "a calculated one from the Alexandria database"}, "ground_state": {"method": "r²SCAN", "program": "our DFT code", "energy_above_hull_meV_per_atom": 78, "magnetic_order": "none"}, "run_times": {"this_property": ["Our DFT code, r²SCAN single point with Bader charges (7 atoms, 392 k-points): 24 s on 4 vCPUs (AMD EPYC)."]}}